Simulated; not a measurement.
{"formula": "Ca2Ni4Ge3As", "space_group": "P4mm", "property": "plasma frequency and Fermi velocity", "method": {"name": "r²SCAN", "program": "The DFT code and BoltzTraP2 26.3.1", "known_error": "In our tests on 28 metals, its plasma frequencies missed the measured ones by 13% in the median and were mostly too high, most of all in the magnets Fe and FeSn, at 1.7 and 2.6 times the measured."}, "notes": ["BoltzTraP2 interpolated the bands from 315 irreducible k-points. The sums over the Fermi surface are at 300 K, without spin–orbit coupling. The plasma frequency is Drude's, unscreened. All electrons are taken to have one mean free path λ, which isn't calculated. Correlations that make electrons heavier are left out."], "structure": {"cell": {"a": 4.052, "c": 9.949}, "sites": [["Ca", "1a", 0, 0, 0], ["Ca", "1b", 0.5, 0.5, 0.4983], ["Ni", "2c", 0.5, 0, 0.2482], ["Ni", "2c", 0.5, 0, 0.7494], ["Ge", "1a", 0, 0, 0.3683], ["Ge", "1a", 0, 0, 0.6312], ["Ge", "1b", 0.5, 0.5, 0.8649], ["As", "1b", 0.5, 0.5, 0.1295]], "relaxed_in": "r²SCAN", "starting_structure": "a calculated one, made by putting other elements into a structure from the Materials Project or the Crystallography Open Database and relaxing it with the learned potential PET-OMat"}, "values": {"plasma_frequency_eV": 4.63, "rms_fermi_velocity_1e5_m_per_s": 4.76, "resistivity_times_mean_free_path_1e-16_ohm_m2": 11.6, "lowest_plasma_frequency_eV": 4.44, "highest_plasma_frequency_eV": 4.72, "resistivity_times_mean_free_path_along_best_axis_1e-16_ohm_m2": 10.4, "resistivity_times_mean_free_path_along_worst_axis_1e-16_ohm_m2": 15.1}, "ground_state": {"method": "r²SCAN", "program": "dft", "energy_above_hull_meV_per_atom": 13, "magnetic_order": "none"}, "notes_on_the_results": {"notes": ["The plasma frequency is 4.72 eV in the ab plane and 4.44 along c, with a root mean square of 4.63. On their own k-mesh, these sums have 0.59 states per eV and atom at the Fermi level.", "The resistivity times λ is 10.4 × 10⁻¹⁶ Ω m² in the ab plane and 15.1 along c, with a harmonic mean of 11.6."]}, "run_times": {"this_property": ["r²SCAN single point with band energies (10 atoms, 256 k-points, bands at 56 k-points): 34 s on 4 vCPUs (AMD EPYC).", "r²SCAN single point with band energies, 4 runs (10 atoms, 256 k-points): from 15 s (bands at 135 k-points) to 31 s (bands at 320 k-points) on 16 vCPUs (AMD EPYC), summing to 1.8 min.", "BoltzTraP2, band interpolation and Boltzmann transport, 3 runs (10 atoms, 7 bands): from 6 s (56 irreducible k-points) to 9 s (315 irreducible k-points) on 4 vCPUs (Intel Xeon), summing to 22 s.", "Together these used 32 vCPU-minutes."]}}